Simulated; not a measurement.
{"formula": "ScAg2Zn6", "space_group": "Immm", "property": "electric field gradients and quadrupole couplings", "method": {"name": "r²SCAN", "program": "dft", "known_error": "In our tests on 74 crystals, 83 quadrupole couplings of various elements lay typically 10% from the measured ones, and within 25% four times in five, though small ones can be far off."}, "notes": ["The gradients are for atoms at rest. Vzz is the tensor's principal value of largest size. A coupling is the size of eQVzz/h, for the isotope's tabulated quadrupole moment Q (Stone, IAEA, INDC(NDS)-0833, 2021). A site's number counts its element's sites in the structure's order."], "caution": "Some of these results are doubtful; see the notes after them.", "values": {"sites": {"Sc": {"Vzz_1e21_V_per_m2": 1.42, "asymmetry": 0.61, "Vzz_axis": "along c", "isotope": "45Sc", "quadrupole_coupling_size_MHz": 7.55, "highest_NQR_line_MHz": 1.55}, "Ag": {"Vzz_1e21_V_per_m2": 0.81, "asymmetry": 0.8}, "Zn1": {"Vzz_1e21_V_per_m2": 4.7, "asymmetry": 0.88, "isotope": "67Zn", "quadrupole_coupling_size_MHz": 13.9, "highest_NQR_line_MHz": 3.74}, "Zn2": {"Vzz_1e21_V_per_m2": -4.11, "asymmetry": 0.98, "isotope": "67Zn", "quadrupole_coupling_size_MHz": 12.1, "highest_NQR_line_MHz": 3.22}}}, "structure": {"cell": {"a": 3.018, "b": 7.395, "c": 13.044}, "sites": [["Sc", "2a", 0, 0, 0], ["Ag", "4j", 0.5, 0, 0.3544], ["Zn", "4h", 0, 0.1723, 0.5], ["Zn", "8l", 0, 0.3224, 0.3259]], "relaxed_in": "r²SCAN", "starting_structure": "a calculated one from the Alexandria database"}, "ground_state": {"method": "r²SCAN", "program": "dft", "energy_above_hull_meV_per_atom": 86, "magnetic_order": "none"}, "notes_on_the_results": {"notes": ["At Ag, Zn1 and Zn2, a coarser mesh of k-points may change the gradient by up to a quarter, or by 0.04 × 10²¹ V/m² where it is small.", "Where the asymmetry is near 1, Vzz's sign and axis say little."]}, "run_times": {"this_property": ["r²SCAN single point with electric field gradients, 2 runs (9 atoms): 17 s (1,536 k-points) and 25 s (3,240 k-points) on 16 vCPUs (AMD EPYC)."]}}